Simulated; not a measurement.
{"formula": "C13H12ClN3O3", "space_group": "Cc", "property": "refractive index and optical absorption", "method": {"name": "r²SCAN+rVV10 by independent particles, moved to HSE06's gap, without excitons, local fields, phonons or spin–orbit coupling", "program": "dft", "known_error": "In our tests on three crystals of molecules or rare-gas atoms the refractive index was 6 to 9% too high, partly because their relaxed cells are denser than the measured ones."}, "notes": ["Local fields, which are strong in a molecule or a molecular ion, would lower the index most along its bonds, and can halve the birefringence, though they hardly changed a carbonate's.", "The onsets rest on HSE06's gap, which is too narrow in such crystals, and leave out excitons, which lower a real edge and so take back much of that error, or reverse it. In our two tests, that gap lay 0.3 and 0.4 eV above the measured edge of absorption.", "Coordinates of k are in the reciprocal axes of the conventional cell.", "The remaining notes are on the crystal's structure and ground state.", "In a crystal of molecules, the gap in r²SCAN+rVV10 was typically 35 to 45% narrower than by G₀W₀ in our tests."], "structure": {"cell": {"a": 27.54, "b": 3.658, "c": 12.144, "beta": 91.17}, "sites": [["C", "4a", 0, -0.0023, 0], ["C", "4a", -0.0011, 0.0599, 0.6132], ["C", "4a", 0.0404, 0.0274, 0.1737], ["C", "4a", 0.0769, 0.2167, 0.0052], ["C", "4a", 0.0806, 0.1644, 0.1189], ["C", "4a", 0.1241, 0.2743, 0.1849], ["C", "4a", 0.2448, 0.4411, 0.1158], ["C", "4a", 0.2888, 0.3933, 0.6576], ["C", "4a", 0.2932, 0.2616, 0.7666], ["C", "4a", 0.3284, 0.3543, 0.5878], ["C", "4a", 0.3362, 0.0979, 0.8032], ["C", "4a", 0.3709, 0.1869, 0.6237], ["C", "4a", 0.3745, 0.0589, 0.7317], ["H", "4a", 0.0421, -0.0126, 0.2624], ["H", "4a", 0.1061, 0.3349, 0.9583], ["H", "4a", 0.1619, 0.2242, 0.3814], ["H", "4a", 0.1688, 0.1542, 0.0523], ["H", "4a", 0.2122, 0.0469, 0.403], ["H", "4a", 0.2285, 0.4146, 0.7951], ["H", "4a", 0.2439, 0.3526, 0.0302], ["H", "4a", 0.3249, 0.4609, 0.5046], ["H", "4a", 0.3388, -0.002, 0.8871], ["H", "4a", 0.4008, 0.1532, 0.5682], ["H", "4a", 0.4072, 0.0774, 0.2607], ["H", "4a", 0.4669, 0.3313, 0.1516], ["O", "4a", 0.1211, 0.3673, 0.2822], ["O", "4a", 0.1844, 0.1447, 0.4407], ["O", "4a", 0.256, 0.2933, 0.8368], ["N", "4a", 0.0369, 0.1345, 0.9466], ["N", "4a", 0.1663, 0.2741, 0.1292], ["N", "4a", 0.2071, 0.4137, 0.1773], ["Cl", "4a", 0.4492, 0.3821, 0.9191]], "relaxed_in": "r²SCAN+rVV10", "starting_structure": "a measured one from the Crystallography Open Database"}, "values": {"refractive_index_at_long_wavelengths": 1.88, "electronic_permittivity": 3.53, "refractive_index_at_589_nm": 1.97, "refractive_index_at_589_nm_by_polarisation": {"along b": 1.66, "at 3° from c": 1.93, "nearly perpendicular to the bc plane": 2.28}, "birefringence_at_long_wavelengths": 0.5, "birefringence_at_589_nm": 0.625, "abbe_number": 11, "onset_of_direct_absorption_at_1_per_μm_eV": 3.47, "onset_above_band_gap_eV": 0.17, "onset_of_direct_absorption_at_10_per_μm_eV": 3.49, "direct_absorption_at_589_nm_per_μm": 0, "efficiency_of_an_ideal_solar_cell_0.5_μm_thick_by_direct_absorption_percent": 1.2}, "ground_state": {"method": "r²SCAN+rVV10", "program": "dft", "energy_above_hull_meV_per_atom": 274, "magnetic_order": "none"}, "notes_on_the_results": {"notes": ["Every transition is moved up by 0.75 eV, which makes the least direct gap 3.47 eV, as in HSE06. The band gap in HSE06 is 3.30 eV, and without phonons nothing is absorbed between the two.", "The transition across r²SCAN+rVV10's least direct gap, at the zone-boundary point k = (1, 0, 0), is weak: its Kane energy 2|p|²/m is 0.63 eV, as a mean over polarisations. That is summed over the 2 transitions within about 0.03 eV of the lowest. The first transition at that point whose mean Kane energy is 1 eV or more lies 0.66 eV higher. But absorption is strong just above that gap, so the transition across the least direct gap doesn't describe the edge.", "Some polarisation reaches 1 per μm at 3.47 eV, and at 3.62 eV all of them do, a spread of 0.15 eV. The first polarisation lies along b and the last at 11° from c, 90° apart.", "Up to 10 eV, the mean ε₂, smoothed by 0.1 eV, has 7 peaks, of which the lowest in energy and the most prominent are 7.0 at 3.7 eV, 3.3 at 4.2 eV, 3.3 at 5.7 eV and 2.6 at 6.6 eV.", "The remaining notes are on the crystal's structure and ground state.", "Its volume ends 7% smaller than in the measured structure from which it began. The calculation leaves out thermal and zero-point expansion."]}, "run_times": {"this_property": ["HSE06 single point with band energies (64 atoms, 20 k-points, bands at 3 k-points): 2.2 min on 32 vCPUs (Intel Xeon).", "r²SCAN+rVV10 single point with independent-particle optics (64 atoms, 40 k-points, 20-point k-mesh for the optics, 255 bands, k·p interpolation between the k-points): 70 s on 16 vCPUs (Intel Xeon).", "r²SCAN+rVV10 single point with independent-particle optics (64 atoms, 40 k-points, 1 k-point for the optics, 89 empty bands): 78 s on 16 vCPUs (Intel Xeon).", "Together these used 1.8 vCPU-hours."]}}